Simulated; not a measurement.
{"formula": "Ta2RhIrSn2", "space_group": "Pm", "property": "effective masses", "method": {"name": "r²SCAN without spin–orbit coupling or phonons, as the bare bands' conductivity masses, averaged over each edge's carriers at 300 K", "program": "The DFT code and BoltzTraP2 26.3.1", "known_error": "We have no test on the edges of a gap that may lie between d levels, whose masses depend strongly on the functional."}, "notes": ["A carrier's mass is the harmonic mean over directions.", "The distance to the next band is the least at one k-point, among the states within 0.1 eV of the edge.", "Spin–orbit coupling on its heavy atoms can change the masses markedly.", "Coordinates of k are in the reciprocal axes of the conventional cell.", "The remaining notes are on the crystal's structure and ground state.", "In an intermetallic compound, boride, carbide or silicide of a transition metal, the gap in r²SCAN can be too wide as well as too narrow."], "caution": "Some of these results are doubtful; see the notes after them.", "structure": {"cell": {"a": 7.563, "b": 4.367, "c": 14.48, "beta": 100.03}, "sites": [["Ta", "1a", 0, 0, 0], ["Ta", "1a", 0.2492, 0, 0.7493], ["Ta", "1a", 0.4987, 0, 0.4987], ["Ta", "1a", 0.7495, 0, 0.2492], ["Ta", "1b", 0.0013, 0.5, 0.4998], ["Ta", "1b", 0.2507, 0.5, 0.2499], ["Ta", "1b", 0.5007, 0.5, 1], ["Ta", "1b", 0.7512, 0.5, 0.7497], ["Rh", "1a", 0.0626, 0, 0.1875], ["Rh", "1a", 0.5628, 0, 0.6868], ["Rh", "1a", 0.8124, 0, 0.4366], ["Rh", "1b", 0.563, 0.5, 0.1875], ["Ir", "1a", 0.3128, 0, 0.9373], ["Ir", "1b", 0.0624, 0.5, 0.6868], ["Ir", "1b", 0.3124, 0.5, 0.4366], ["Ir", "1b", 0.8128, 0.5, 0.9373], ["Sn", "1a", 0.1213, 0, 0.3734], ["Sn", "1a", 0.3756, 0, 0.1264], ["Sn", "1a", 0.6244, 0, 0.873], ["Sn", "1a", 0.8712, 0, 0.6229], ["Sn", "1b", 0.1256, 0.5, 0.8748], ["Sn", "1b", 0.3788, 0.5, 0.6255], ["Sn", "1b", 0.6283, 0.5, 0.3742], ["Sn", "1b", 0.876, 0.5, 0.1265]], "relaxed_in": "r²SCAN", "starting_structure": "a calculated one from the Open Quantum Materials Database"}, "values": {"electron_mass_mₑ": 0.31, "electron_masses_by_direction_mₑ": {"at 3° from [10−1]": 0.32, "across that direction": 0.31}, "electron_density_of_states_mass_mₑ": 0.71, "effective_density_of_conduction_states_at_300_K_per_cm3": 1.5e+19, "conduction_bottom_at": "Γ", "distance_to_the_next_conduction_band_eV": 0.0, "hole_mass_mₑ": 0.95, "hole_masses_by_direction_mₑ": {"along b": 0.89, "at 14° from a": 0.94, "at 14° from the normal to the ab plane": 1.0}, "hole_density_of_states_mass_mₑ": 1.8, "effective_density_of_valence_states_at_300_K_per_cm3": 6.1e+19, "valence_top_at": "Γ", "distance_to_the_next_valence_band_eV": 0.0}, "ground_state": {"method": "r²SCAN", "program": "dft", "energy_above_hull_meV_per_atom": 0, "magnetic_order": "none"}, "notes_on_the_results": {"notes": ["With spin–orbit coupling the conduction bottom is at the zone-boundary point k = (0.5, 0.5, −0.5), so the electrons' masses may differ from these."]}, "run_times": {"this_property": ["r²SCAN single point with band energies, 6 runs (24 atoms, 24 k-points): from 39 s (bands at 39 k-points) to 3.5 min (bands at 320 k-points) on 16 vCPUs (Intel Xeon), summing to 14 min.", "BoltzTraP2, band interpolation and Boltzmann transport (24 atoms, 16 bands, 790 irreducible k-points): 43 s on 4 vCPUs (AMD EPYC).", "Together these used 3.9 vCPU-hours."]}}